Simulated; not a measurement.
{"formula": "RbNa2TlI4", "space_group": "P2/m", "property": "effective masses", "method": {"name": "r²SCAN+rVV10 without spin–orbit coupling or phonons, as the bare bands' conductivity masses, averaged over each edge's carriers at 300 K", "program": "The DFT code and BoltzTraP2 26.3.1", "known_error": "Without spin–orbit coupling, masses in compounds of Tl, Pb, Bi, Po or At can be far off, and in our tests on two lead chalcogenides were about four times the measured ones or more."}, "notes": ["A carrier's mass is the harmonic mean over directions.", "The distance to the next band is the least at one k-point, among the states within 0.1 eV of the edge.", "Spin–orbit coupling on its heavy atoms can change the masses markedly.", "Coordinates of k are in the reciprocal axes of the conventional cell.", "The remaining notes are on the crystal's structure and ground state.", "Without spin–orbit coupling, the gap in r²SCAN+rVV10 of a halide of Tl or Pb is typically about 10% too narrow.", "With spin–orbit coupling a gap in r²SCAN+rVV10 is usually too narrow, so it needn't be nearer the real one than the gap without."], "caution": "Some of these results are doubtful; see the notes after them.", "structure": {"cell": {"a": 8.163, "b": 4.718, "c": 8.474, "beta": 108.74}, "sites": [["Rb", "1a", 0, 0, 0], ["Na", "1f", 0, 0.5, 0.5], ["Na", "1g", 0.5, 0, 0.5], ["Tl", "1e", 0.5, 0.5, 0], ["I", "2m", 0.2454, 0, 0.7207], ["I", "2n", 0.266, 0.5, 0.2829]], "relaxed_in": "r²SCAN+rVV10", "starting_structure": "a calculated one from the Alexandria database"}, "values": {"electron_mass_mₑ": 0.61, "electron_masses_by_direction_mₑ": {"at 11° from the normal to the ab plane": 0.39, "along b": 0.72, "at 11° from a": 1.0}, "electron_density_of_states_mass_mₑ": 1.1, "effective_density_of_conduction_states_at_300_K_per_cm3": 2.9e+19, "conduction_bottom_at": "zone-boundary point k = (0.5, 0.5, −0.5)", "distance_to_the_next_conduction_band_eV": 0.43, "hole_mass_mₑ": 1.3, "hole_masses_by_direction_mₑ": {"at 8° from the normal to the ab plane": 0.62, "along b": 2.4, "at 8° from a": 4.6}, "hole_density_of_states_mass_mₑ": 2.9, "effective_density_of_valence_states_at_300_K_per_cm3": 1.3e+20, "valence_top_at": "zone-boundary point k = (0, 0, 0.5)", "distance_to_the_next_valence_band_eV": 0.49}, "ground_state": {"method": "r²SCAN+rVV10", "program": "dft", "energy_above_hull_meV_per_atom": 19, "magnetic_order": "none"}, "notes_on_the_results": {"notes": ["HSE06 puts the conduction bottom at zone-boundary point k = (0.5, 0, 0), so the electrons' masses may differ from these."]}, "run_times": {"this_property": ["r²SCAN+rVV10 single point with band energies, 2 runs (8 atoms, 32 k-points): 7 s (bands at 1 k-point) and 15 s (bands at 52 k-points) on 4 vCPUs (Intel Xeon).", "r²SCAN+rVV10 single point with band energies, 5 runs (8 atoms, 32 k-points): from 7 s (bands at 263 k-points) to 20 s (bands at 320 k-points) on 16 vCPUs (Intel Xeon), summing to 79 s.", "BoltzTraP2, band interpolation and Boltzmann transport (8 atoms, 3 bands, 822 irreducible k-points): 18 s on 4 vCPUs (AMD EPYC).", "Together these used 24 vCPU-minutes."]}}